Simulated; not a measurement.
{"formula": "La15In4Ga", "space_group": "P4/mmm", "property": "relaxed structure and formation energy", "method": {"name": "r²SCAN", "program": "dft", "known_error": "On alloys and other crystals with few anions or none in our tests, it missed measured formation enthalpies by 0.05 eV per atom and volumes by 1.5% on average. Its competing phases and elements may have used any of our builds. Put on one zero, their energies agreed within 0.13 meV per atom in nine of ten, but about one magnetic run in fifty ended in another state."}, "notes": ["A learned potential took the relaxation's first steps, and DFT finished it. No distortion of lower symmetry was looked for, except any that an order of spins or orbitals brings, so the crystal may be unstable against one.", "The hull is built from a list of measured and predicted phases of these elements, in the same method. Most of those were relaxed by a learned potential and then loosely by DFT, which in a few left the potential's cell as it was.", "The states at the Fermi level are averaged over about 0.1 eV.", "A label such as La1 counts that element's sites, in the structure's order.", "The formation energy is relative to double hcp La, tetragonal In and α-Ga.", "Our list of phases has no other structure of this formula, so none was compared."], "caution": "Some of these results are doubtful; see the notes after them.", "values": {"formation_energy_eV_per_atom": -0.369, "energy_above_hull_meV_per_atom": 21, "cohesive_energy_eV_per_atom": 3.94, "band_gap_eV": 0.0, "states_at_fermi_level_per_eV_per_atom": 1.26, "unenhanced_sommerfeld_coefficient_mJ_per_K2_per_mol_of_atoms": 2.96, "density_g_per_cm3": 6.74, "volume_Å3_per_atom": 32.18, "magnetic_order": "ferromagnetic", "kind_of_order_is_decided_in_this_method": false, "net_moment_μB_per_formula_unit": 3.65, "dimensions_of_bonding": 3, "is_polar": false, "nearest_neighbours_Å": {"La–Ga": 3.49, "La–La": 3.49, "La–In": 3.57}, "neighbours": {"La1": "8 La at 3.49 Å and 4 Ga at 3.57 Å [cuboctahedron]", "La2, La3, La4 and La6": "8 La at 3.57 to 3.60 Å and 4 In at 3.57 to 3.59 Å [cuboctahedron]", "La5": "8 La (2 at 3.49, 4 at 3.57 and 2 at 3.58 Å), 2 Ga at 3.49 Å and 2 In at 3.60 Å [cuboctahedron]", "In1 and In2": "12 La at 3.57 to 3.60 Å [cuboctahedron]", "Ga": "12 La (8 at 3.49 and 4 at 3.57 Å) [cuboctahedron]"}, "lowest_mixture_of_other_formulas": [{"formula": "La3In", "space_group": "P6_3/mmc", "share_of_atoms": 0.8, "formation_energy_eV_per_atom": -0.392, "structure_is_by_analogy": true}, {"formula": "La3Ga", "space_group": "P2_1/c", "share_of_atoms": 0.2, "formation_energy_eV_per_atom": -0.38, "structure_is_from": "our own calculations"}], "energy_above_that_mixture_meV_per_atom": 21}, "structure": {"cell": {"a": 5.05, "c": 25.232}, "sites": [["La", "1a", 0, 0, 0], ["La", "2e", 0, 0.5, 0.5], ["La", "2g", 0, 0, 0.1959], ["La", "2g", 0, 0, 0.3989], ["La", "4i", 0, 0.5, 0.0953], ["La", "4i", 0, 0.5, 0.2978], ["In", "2h", 0.5, 0.5, 0.197], ["In", "2h", 0.5, 0.5, 0.3988], ["Ga", "1c", 0.5, 0.5, 0]], "relaxed_in": "r²SCAN", "before_relaxation": {"source": "a calculated one from the Alexandria database", "space_group": "P4/mmm", "cell": {"a": 5.044, "c": 25.188}, "sites": [["La", "1a", 0, 0, 0], ["La", "2e", 0, 0.5, 0.5], ["La", "2g", 0, 0, 0.196], ["La", "2g", 0, 0, 0.3989], ["La", "4i", 0, 0.5, 0.0953], ["La", "4i", 0, 0.5, 0.2978], ["In", "2h", 0.5, 0.5, 0.1968], ["In", "2h", 0.5, 0.5, 0.3989], ["Ga", "1c", 0.5, 0.5, 0]]}}, "notes_on_the_results": {"notes": ["The La₃In in the mixture lies 6 meV per atom below a measured form, which is in space group Pm-3m (COD 1538828).", "The magnetic order is undecided, since the lowest states are too close to rank with confidence. DFT often gives a metal weak moments that the real one lacks, so this one's may not be real."]}, "run_times": {"relaxation_and_ground_state": ["The learned potential PET-MAD, first guess at the structure, which DFT may not use (20 atoms): 12 s on 4 vCPUs (AMD EPYC).", "r²SCAN single point, 2 runs (20 atoms): 19 s (50 k-points, light settings) and 63 s (25 k-points, spin-polarised) on 4 vCPUs (AMD EPYC).", "r²SCAN single point, 17 runs: from 25 s (20 atoms, 50 k-points, spin-polarised, light settings) to 4.7 min (20 atoms, 507 k-points, spin-polarised) on 16 vCPUs (AMD EPYC), summing to 18 min.", "r²SCAN relaxation (20 atoms, 64 k-points, spin-polarised, 7 steps): 2.3 min on 16 vCPUs (AMD EPYC).", "r²SCAN single point with band energies (20 atoms, 507 k-points, bands at 57 k-points, spin-polarised): 3.6 min on 16 vCPUs (AMD EPYC).", "Together these used 6.6 vCPU-hours."]}}